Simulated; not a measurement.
{"material": "amorphous Y₀.₉Mg₀.₁O₁.₄₅ on 4H-SiC", "family": "amorphous insulators on GaN and silicon carbide", "design": {"channel": "4H-SiC", "host": "Y", "guest": "Mg", "share": 0.1, "nitrogen": 0}, "what": "one cell of amorphous Y₀.₉Mg₀.₁O₁.₄₅", "formula": "Mg4Y36O58", "method": "Quenched from the melt with the learned potential PET-MAD, which also gave the vibrations, and relaxed with its cell in r²SCAN (our DFT code). The gap with vibrations is from one snapshot, so its difference from the gap at rest is noisy. A gap is at Γ. It passes over one filled level for every 20 anions, and up to as many empty ones that are spread over fewer than ten atoms. The optical permittivity is from r²SCAN in VASP.", "check_against_measurements": {"summary": "Barriers for holes were compared with 18 photoemission values from three groups, mostly of simple oxides on GaN. A change of insulator within one group's values was 0.63 eV off, against 1.03 eV for predicting no change, but among the metal oxides alone it was hardly better than predicting no change. Barriers for electrons failed the same check (1.6 eV off, no better than no change), and oxynitrides, the interface's own dipole and the other properties are unchecked.", "properties": {"barrier for holes": {"bar": "missed, with an error in a change of 0.63 eV, where 0.5 was allowed and predicting no change gives 1.03", "least_change_taken_as_resolved": "0.65 eV"}}, "failed": {"barrier for electrons": "an error in a change of 1.63 eV, against a bar of 0.50 and 1.60 for predicting no change"}}, "known_limit": "Against 12 measured cases on GaN and SiC, ten of this method's conduction edges were within about 0.8 eV, as often high as low. MgO's was about 3 eV too low, and that of an oxide of Al and Ti 1.5 eV too high. So a change in the barrier for electrons between insulators was no better than predicting none.", "caveats": ["By our own rule, a cell is partly crystallised if its cations' strongest Bragg peak is over half a perfect crystal's. Glassy ones have 0.15 to 0.4 of it, and some lie between.", "The hybrid's gaps of these glasses can miss those of real films by about 2 eV either way. Silica's is 9.9 eV against a measured 8.9 (Afanas'ev and Stesmans, 2000), and MgO's barriers on GaN are 2.3 eV for holes and 0.1 for electrons, against a measured 1.2 and 2.8 (Supardan and colleagues, 2019)."], "quench_ps": 13.8, "partly_crystallised": false, "density_g_cm3": 4.54, "optical_permittivity_zz": 3.521, "gap_ev": {"r2scan": 3.851, "hse06": 4.811, "dielectric_dependent_pbe0": 5.844, "dielectric_dependent_pbe0_with_vibrations": 5.758}, "cations": {"Mg": {"anions_around": 4.5, "median_bond_angstrom": 2.028}, "Y": {"anions_around": 5.833, "median_bond_angstrom": 2.26}}, "largest_force_left_ev_angstrom": 0.01, "structure_from_learned_potential": {"lattice_angstrom": [[11.585, 0.0, 0.0], [0.0, 11.585, 0.0], [0.0, 0.0, 11.585]], "sites_fractional": [["Mg", 0.3116, 0.0086, 0.7324], ["O", 0.8324, 0.9469, 0.3761], ["O", 0.3943, 0.5088, 0.7834], ["Y", 0.1309, 0.2376, 0.2416], ["Y", 0.0261, 0.4176, 0.0512], ["Y", 0.5639, 0.8836, 0.6903], ["Y", 0.6558, 0.6776, 0.1627], ["Y", 0.7872, 0.8543, 0.5312], ["O", 0.756, 0.0843, 0.1628], ["O", 0.7961, 0.3802, 0.7278], ["O", 0.3628, 0.8629, 0.6344], ["Y", 0.7693, 0.5528, 0.6397], ["O", 0.9335, 0.5846, 0.7467], ["Y", 0.3996, 0.8749, 0.9466], ["O", 0.4915, 0.7606, 0.8107], ["Y", 0.5076, 0.6035, 0.9157], ["Y", 0.4692, 0.4213, 0.6253], ["O", 0.3787, 0.5067, 0.0286], ["Y", 0.2386, 0.507, 0.4069], ["Y", 0.4767, 0.4456, 0.1805], ["O", 0.4825, 0.3409, 0.4569], ["O", 0.6503, 0.2576, 0.9869], ["Y", 0.6548, 0.4147, 0.4], ["O", 0.3599, 0.5765, 0.5394], ["Y", 0.0701, 0.0749, 0.542], ["Y", 0.7333, 0.2147, 0.6492], ["O", 0.1093, 0.4381, 0.8598], ["O", 0.6836, 0.58, 0.8216], ["Y", 0.39, 0.2073, 0.3659], ["Y", 0.7171, 0.0915, 0.3866], ["Mg", 0.0309, 0.555, 0.6037], ["O", 0.9678, 0.9236, 0.6129], ["Y", 0.2864, 0.3989, 0.912], ["O", 0.3037, 0.0421, 0.3258], ["Y", 0.8149, 0.7141, 0.8684], ["Y", 0.4964, 0.6771, 0.4372], ["O", 0.8821, 0.5498, 0.9956], ["Y", 0.2977, 0.1403, 0.0375], ["O", 0.6162, 0.7765, 0.5414], ["O", 0.6196, 0.3283, 0.2404], ["Y", 0.4561, 0.9212, 0.2389], ["O", 0.4611, 0.0326, 0.0607], ["O", 0.1137, 0.5941, 0.0661], ["O", 0.7025, 0.0314, 0.573], ["O", 0.9439, 0.0302, 0.9248], ["Y", 0.7445, 0.4323, 0.9326], ["Y", 0.539, 0.1698, 0.8523], ["O", 0.0043, 0.8687, 0.1584], ["O", 0.0268, 0.1654, 0.3859], ["O", 0.8899, 0.6963, 0.5386], ["O", 0.1409, 0.9094, 0.4435], ["O", 0.0755, 0.6066, 0.4359], ["Y", 0.8168, 0.1523, 0.9899], ["O", 0.3357, 0.5639, 0.2636], ["Y", 0.0661, 0.7786, 0.5435], ["Y", 0.8714, 0.9995, 0.7572], ["O", 0.2361, 0.3241, 0.37], ["O", 0.995, 0.7764, 0.9218], ["O", 0.4695, 0.0038, 0.8023], ["O", 0.2736, 0.8555, 0.1281], ["O", 0.147, 0.668, 0.6735], ["O", 0.3663, 0.2356, 0.8909], ["O", 0.6042, 0.5224, 0.558], ["O", 0.2483, 0.0727, 0.5914], ["O", 0.8388, 0.6855, 0.2537], ["Y", 0.9442, 0.3346, 0.4276], ["O", 0.3909, 0.821, 0.3805], ["Y", 0.5786, 0.1748, 0.148], ["Mg", 0.3087, 0.9382, 0.4838], ["O", 0.3993, 0.2527, 0.1775], ["Y", 0.0941, 0.6318, 0.8582], ["O", 0.6291, 0.8451, 0.2451], ["Y", 0.8084, 0.9025, 0.1981], ["O", 0.7304, 0.1111, 0.8192], ["O", 0.2712, 0.7133, 0.898], ["O", 0.4789, 0.7346, 0.0638], ["Y", 0.2903, 0.6621, 0.105], ["O", 0.6165, 0.5192, 0.0514], ["O", 0.8279, 0.4845, 0.4551], ["Y", 0.0871, 0.935, 0.9898], ["O", 0.7571, 0.8443, 0.7408], ["O", 0.5426, 0.0851, 0.3185], ["O", 0.7678, 0.2558, 0.4613], ["O", 0.9996, 0.3714, 0.2395], ["Y", 0.977, 0.3397, 0.7553], ["O", 0.5619, 0.2724, 0.7014], ["O", 0.7782, 0.7758, 0.0432], ["Mg", 0.9049, 0.6162, 0.3887], ["O", 0.1383, 0.0751, 0.1279], ["O", 0.0376, 0.3912, 0.5829], ["Y", 0.1597, 0.937, 0.2574], ["O", 0.5795, 0.5679, 0.3026], ["O", 0.9392, 0.1661, 0.6726], ["Y", 0.9526, 0.6917, 0.1054], ["O", 0.9026, 0.3111, 0.948], ["O", 0.1819, 0.3065, 0.0584], ["Y", 0.334, 0.6879, 0.7059], ["O", 0.2462, 0.992, 0.898]]}, "structure_after_r2scan": {"lattice_angstrom": [[11.54, -0.094, -0.03], [-0.094, 11.704, -0.047], [-0.03, -0.047, 11.445]], "sites_fractional": [["Mg", 0.3097, 0.005, 0.7304], ["O", 0.8375, 0.9466, 0.3731], ["O", 0.3949, 0.5082, 0.7843], ["Y", 0.1314, 0.2366, 0.2413], ["Y", 0.0282, 0.4199, 0.0544], ["Y", 0.5631, 0.8822, 0.6891], ["Y", 0.6568, 0.6787, 0.1659], ["Y", 0.7835, 0.8506, 0.5243], ["O", 0.757, 0.0868, 0.1626], ["O", 0.7961, 0.3804, 0.7271], ["O", 0.3562, 0.8594, 0.6336], ["Y", 0.7694, 0.5515, 0.6418], ["O", 0.9343, 0.5818, 0.7485], ["Y", 0.3968, 0.8746, 0.9471], ["O", 0.4918, 0.7612, 0.8111], ["Y", 0.5075, 0.6054, 0.9176], ["Y", 0.4676, 0.421, 0.6246], ["O", 0.3769, 0.5085, 0.0323], ["Y", 0.2314, 0.5022, 0.408], ["Y", 0.475, 0.4448, 0.1835], ["O", 0.4858, 0.341, 0.4541], ["O", 0.6499, 0.2575, 0.9861], ["Y", 0.6569, 0.4149, 0.3998], ["O", 0.3558, 0.5717, 0.5403], ["Y", 0.0697, 0.0733, 0.5392], ["Y", 0.7317, 0.2172, 0.6473], ["O", 0.1104, 0.4395, 0.8637], ["O", 0.6845, 0.5801, 0.8232], ["Y", 0.3915, 0.2041, 0.369], ["Y", 0.7245, 0.0902, 0.3839], ["Mg", 0.0312, 0.557, 0.6043], ["O", 0.9683, 0.9247, 0.6131], ["Y", 0.2874, 0.3979, 0.9128], ["O", 0.3082, 0.0382, 0.3268], ["Y", 0.8163, 0.7163, 0.8665], ["Y", 0.4874, 0.6724, 0.4332], ["O", 0.8844, 0.5486, 0.9985], ["Y", 0.298, 0.1392, 0.0368], ["O", 0.6083, 0.7792, 0.5351], ["O", 0.622, 0.3335, 0.2356], ["Y", 0.4602, 0.9223, 0.2383], ["O", 0.4614, 0.0339, 0.0603], ["O", 0.1144, 0.596, 0.0726], ["O", 0.7106, 0.0301, 0.5735], ["O", 0.9351, 0.0266, 0.9238], ["Y", 0.7438, 0.4341, 0.9349], ["Y", 0.5369, 0.1701, 0.8495], ["O", 0.0046, 0.8695, 0.1568], ["O", 0.0235, 0.1661, 0.3848], ["O", 0.8879, 0.6977, 0.5406], ["O", 0.1386, 0.9095, 0.4417], ["O", 0.0747, 0.6093, 0.4364], ["Y", 0.8155, 0.1552, 0.9877], ["O", 0.3372, 0.5643, 0.2709], ["Y", 0.0657, 0.7806, 0.546], ["Y", 0.8637, 0.0027, 0.7501], ["O", 0.2391, 0.3204, 0.3715], ["O", 0.996, 0.774, 0.923], ["O", 0.4684, 0.0034, 0.7992], ["O", 0.2756, 0.8561, 0.1235], ["O", 0.146, 0.6702, 0.6763], ["O", 0.3661, 0.2365, 0.8915], ["O", 0.6029, 0.5229, 0.5583], ["O", 0.2494, 0.073, 0.5898], ["O", 0.838, 0.6857, 0.257], ["Y", 0.9465, 0.3334, 0.4305], ["O", 0.3872, 0.818, 0.3745], ["Y", 0.5791, 0.1771, 0.1488], ["Mg", 0.3083, 0.9353, 0.4818], ["O", 0.399, 0.2502, 0.179], ["Y", 0.095, 0.6306, 0.8621], ["O", 0.6333, 0.8486, 0.2443], ["Y", 0.8106, 0.9064, 0.1919], ["O", 0.7268, 0.1143, 0.8163], ["O", 0.2741, 0.7094, 0.8999], ["O", 0.4796, 0.7366, 0.0668], ["Y", 0.2931, 0.6634, 0.1102], ["O", 0.6152, 0.5203, 0.0529], ["O", 0.8317, 0.4825, 0.4597], ["Y", 0.0819, 0.9365, 0.9866], ["O", 0.7551, 0.843, 0.7378], ["O", 0.5465, 0.0868, 0.32], ["O", 0.7672, 0.2564, 0.459], ["O", 0.006, 0.3737, 0.2451], ["Y", 0.9777, 0.3423, 0.7559], ["O", 0.5601, 0.2733, 0.6987], ["O", 0.779, 0.773, 0.0429], ["Mg", 0.9047, 0.6148, 0.3909], ["O", 0.1393, 0.0739, 0.1281], ["O", 0.0462, 0.3952, 0.5836], ["Y", 0.1629, 0.9348, 0.2547], ["O", 0.5802, 0.5674, 0.3036], ["O", 0.9386, 0.1702, 0.6689], ["Y", 0.953, 0.6918, 0.1085], ["O", 0.9031, 0.3129, 0.949], ["O", 0.1814, 0.3052, 0.0587], ["Y", 0.3335, 0.6855, 0.7068], ["O", 0.2436, 0.9904, 0.8959]]}, "run_times": ["r²SCAN and HSE06 on the channel's crystal in our DFT code (8 atoms): 8 s on 16 vCPUs (Intel Xeon).", "melt, quench and vibrations of the glass with PET-MAD, 6 runs (98 atoms): 1,147 to 1,421 s each on 4 vCPUs (AMD EPYC, Intel Xeon).", "r²SCAN relaxation of the glass in our DFT code, 6 runs (98 atoms): 162 to 300 s each on 16 vCPUs (AMD EPYC, Intel Xeon).", "levels of the glass in our DFT code, once with HSE06 and twice with dielectric-dependent PBE0, 6 runs (98 atoms): 188 to 278 s each on 16 vCPUs (AMD EPYC).", "melt and quench of the insulator on the channel with PET-MAD, 10 runs (273 atoms): 613 to 1,813 s each on 16 vCPUs (AMD EPYC, Intel Xeon).", "r²SCAN relaxation of the stack in our DFT code, 10 runs (369 atoms): 160 to 442 s each on 16 vCPUs (AMD EPYC, Intel Xeon)."]}